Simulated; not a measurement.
{"formula": "Au6GaSb2", "space_group": "C2/m", "property": "electric field gradients and quadrupole couplings", "method": {"name": "r²SCAN", "program": "dft", "known_error": "These runs use's own PAW data, which differ from the ground state's."}, "notes": ["The gradients are for atoms at rest. Vzz is the tensor's principal value of largest size. A coupling is the size of eQVzz/h, for the isotope's tabulated quadrupole moment Q (Stone, IAEA, INDC(NDS)-0833, 2021). A site's number counts its element's sites in the structure's order.", "Spin–orbit coupling is left out, which can move the gradients at and beside Au and Sb. In our tests it moved some heavy elements' by next to nothing, and Bi's in Bi₂Se₃ by over half."], "caution": "Some of these results are doubtful; see the notes after them.", "structure": {"cell": {"a": 13.373, "b": 3.801, "c": 8.241, "beta": 110.16}, "sites": [["Au", "4i", 0.1721, 0, 0.9312], ["Au", "4i", 0.287, 0, 0.2978], ["Au", "4i", 0.4858, 0, 0.2269], ["Ga", "2a", 0, 0, 0], ["Sb", "4i", 0.1268, 0, 0.4267]], "relaxed_in": "r²SCAN", "starting_structure": "a calculated one from the Alexandria database"}, "values": {"sites": {"Au1": {"Vzz_1e21_V_per_m2": 12.4, "asymmetry": 0.08, "Vzz_axis": "at 40° to its shortest bond (to Ga)", "isotope": "197Au", "quadrupole_coupling_size_MHz": 164, "highest_NQR_line_MHz": 82.2}, "Au2": {"Vzz_1e21_V_per_m2": -17.6, "asymmetry": 0.1, "Vzz_axis": "at 23° to its shortest bond (to Sb)", "isotope": "197Au", "quadrupole_coupling_size_MHz": 232, "highest_NQR_line_MHz": 116}, "Au3": {"Vzz_1e21_V_per_m2": 16.4, "asymmetry": 0.9, "Vzz_axis": "at 45° to its shortest bond (to Ga)", "isotope": "197Au", "quadrupole_coupling_size_MHz": 217, "highest_NQR_line_MHz": 122}, "Ga": {"Vzz_1e21_V_per_m2": -9.98, "asymmetry": 0.65, "isotope": "69Ga", "quadrupole_coupling_size_MHz": 41.3, "highest_NQR_line_MHz": 22.0}, "Sb": {"Vzz_1e21_V_per_m2": -10.9, "asymmetry": 0.13, "isotope": "121Sb", "quadrupole_coupling_size_MHz": 143, "highest_NQR_line_MHz": 42.6}}}, "ground_state": {"method": "r²SCAN", "program": "dft", "energy_above_hull_meV_per_atom": 88, "magnetic_order": "none"}, "notes_on_the_results": {"notes": ["By Löwdin's projections in the DFT code, Au1's d orbitals hold 9.70 electrons, and dxy + dx²−y² − (dxz + dyz)/2 − dz² is −0.01, with z along the axis of Vzz; Au2's d orbitals hold 9.69 electrons, and dxy + dx²−y² − (dxz + dyz)/2 − dz² is +0.06, with z along the axis of Vzz; Au3's d orbitals hold 9.64 electrons, and dxy + dx²−y² − (dxz + dyz)/2 − dz² is −0.07, with z along the axis of Vzz. These counts move charge from anions to cations, so they compare only between sites with like neighbours, and to about 0.03 electron. A positive imbalance makes Vzz more positive, but uneven p orbitals, which aren't counted, often outweigh it.", "The gradient at Au1, Au2 and Au3 is less sure than the known error says. Those of linear gold(I) were 11 to 38% too small, and those of square-planar gold(III) up to 1.9 mm/s off, most of all where the measured one is near zero.", "At Ga and Sb, a coarser mesh of k-points may change the gradient by up to a quarter, or by 0.04 × 10²¹ V/m² where it is small.", "Where the asymmetry is near 1, Vzz's sign and axis say little."]}, "run_times": {"this_property": ["r²SCAN single point with electric field gradients (9 atoms, 2,112 k-points): 88 s on 16 vCPUs (Intel Xeon).", "r²SCAN single point with electric field gradients on a coarser k-mesh as a check (9 atoms, 972 k-points): 93 s on 4 vCPUs (Intel Xeon).", "r²SCAN single point (9 atoms, 480 k-points): 19 s on 16 vCPUs (Intel Xeon).", "Together these used 35 vCPU-minutes."]}}